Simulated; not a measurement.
{"formula": "Cu2MgSnTe4", "space_group": "I-42m", "property": "Seebeck coefficient against doping and temperature", "of": {"carriers": "electrons"}, "method": {"name": "Boltzmann equation at a constant relaxation time, on HSE06's bands with spin–orbit coupling, as our own script fitted them to its levels and r²SCAN's", "program": "The DFT code and BoltzTraP2 26.3.1", "known_error": "In our tests on 16 doped crystals with gaps under 1 eV in r²SCAN, it missed 66 measured coefficients by 20 μV/K in the median, and nine in ten by under 70."}, "notes": ["BoltzTraP2 interpolated the bands from 167 k-points that symmetry leaves distinct, and misses further points near the edges by about 1 meV.", "Each mass is that of one parabolic band with as many electrons and the same conductivity or Seebeck coefficient. Those are of the electrons alone, and count the undoped crystal's own among them.", "The values without an axis are for grains of all orientations side by side.", "While one sign of carrier conducts, the coefficient depends on how the relaxation time changes with energy, and not on its length. The second set of values has scattering in proportion to the density of states, which in doped crystals missed measurements by more, nearly always falling short, and sometimes had the wrong sign.", "The highest power factor is sought among the dopings of 10¹⁷ to 10²¹ per cm³ that give the coefficient the carriers' own sign, and leave the Fermi level within 0.5 eV of the gap.", "Doping only moves the Fermi level in the static crystal's bands, which is crude at 10²¹ per cm³. Phonon drag and polarons are left out, and whether the crystal can be so doped or so heated isn't calculated.", "The remaining notes are on the crystal's structure and ground state.", "The ground state's two gaps alone don't show whether spin–orbit coupling has inverted the bands.", "r²SCAN+rVV10 puts Cu's and Ag's filled d levels too high, so such a compound's gap is typically 0.6 to 1.1 eV too narrow, and can close.", "With spin–orbit coupling a gap in r²SCAN+rVV10 is usually too narrow, unless the bands are inverted, so it needn't be nearer the real one than the gap without."], "caution": "Some of these results are doubtful; see the notes after them.", "structure": {"cell": {"a": 6.197, "c": 12.299}, "sites": [["Cu", "4d", 0, 0.5, 0.25], ["Mg", "2a", 0, 0, 0], ["Sn", "2b", 0, 0, 0.5], ["Te", "8i", 0.2497, 0.2497, 0.1405]], "relaxed_in": "r²SCAN+rVV10", "starting_structure": "a calculated one from the Open Quantum Materials Database"}, "values": {"net_doping_per_cm3": [1e+18, 1e+19, 1e+20, 1e+21], "seebeck_coefficient_microvolt_per_K": {"300 K": [-405, -215, -74, -30], "600 K": [-506, -312, -144, -61], "900 K": [-363, -380, -204, -84]}, "seebeck_coefficient_with_scattering_by_density_of_states_microvolt_per_K": {"300 K": [-338, -158, -27, 17], "600 K": [-433, -239, -67, 25], "900 K": [-346, -294, -112, 14]}, "seebeck_coefficient_by_axis_microvolt_per_K": {"a": {"300 K": [-408, -218, -77, -36], "600 K": [-512, -318, -151, -69], "900 K": [-393, -390, -214, -94]}, "c": {"300 K": [-396, -208, -66, 5], "600 K": [-490, -296, -122, -8], "900 K": [-278, -348, -168, -26]}}, "conductivity_over_relaxation_time_1e18_per_ohm_m_s": {"300 K": [0.1, 1.0, 8.4, 37], "600 K": [0.086, 0.85, 7.2, 35], "900 K": [0.1, 0.66, 5.8, 32]}, "conductivity_over_relaxation_time_by_axis_1e18_per_ohm_m_s": {"a": {"300 K": [0.11, 1.1, 9.2, 48], "600 K": [0.094, 0.92, 8.1, 45], "900 K": [0.11, 0.75, 6.7, 41]}, "c": {"300 K": [0.093, 0.89, 6.8, 16], "600 K": [0.071, 0.69, 5.5, 15], "900 K": [0.08, 0.49, 4.0, 14]}}, "undoped_seebeck_coefficient_microvolt_per_K": {"600 K": -160, "900 K": -64}, "undoped_seebeck_coefficient_with_scattering_by_density_of_states_microvolt_per_K": {"600 K": -291, "900 K": -141}, "undoped_seebeck_coefficient_by_axis_microvolt_per_K": {"a": {"600 K": -204, "900 K": -112}, "c": {"600 K": -59, "900 K": 55}}, "undoped_conductivity_over_relaxation_time_1e18_per_ohm_m_s": {"600 K": 0.0036, "900 K": 0.074}, "undoped_conductivity_over_relaxation_time_by_axis_1e18_per_ohm_m_s": {"a": {"600 K": 0.0038, "900 K": 0.079}, "c": {"600 K": 0.0033, "900 K": 0.064}}, "undoped_carriers_of_each_sign_per_cm3": {"600 K": 2.6e+16, "900 K": 6.2e+17}, "fermi_level_above_the_conduction_band_bottom_eV": {"300 K": [-0.05, 0.02, 0.14, 0.38], "600 K": [-0.17, -0.05, 0.11, 0.36], "900 K": [-0.31, -0.14, 0.05, 0.33]}, "conductivity_mass_in_electron_masses": {"300 K": [0.27, 0.28, 0.34, 0.76], "600 K": [0.33, 0.33, 0.39, 0.8], "900 K": [0.42, 0.43, 0.48, 0.88]}, "seebeck_mass_in_electron_masses": {"300 K": [0.5, 0.51, 0.55, 1.0], "600 K": [0.56, 0.56, 0.62, 1.0], "900 K": [0.65, 0.66, 0.71, 0.98]}, "highest_power_factor_over_relaxation_time_1e10_W_per_m_K2_s": {"300 K": 5.4, "600 K": 15, "900 K": 27}, "doping_at_that_power_factor_per_cm3": {"300 K": 3e+19, "600 K": 1e+20, "900 K": 3e+20}, "seebeck_coefficient_at_that_power_factor_microvolt_per_K": {"300 K": -138, "600 K": -127, "900 K": -137}, "gap_of_these_bands_eV": 0.75}, "ground_state": {"method": "r²SCAN+rVV10", "program": "dft", "energy_above_hull_meV_per_atom": 28, "magnetic_order": "none"}, "notes_on_the_results": {"notes": ["The bands are r²SCAN's, corrected by a fit to HSE06's own levels at 35 k-points. Near the edges the fit misses a point that is left out of it by about 6 meV, on average.", "The bands have a gap of 0.75 eV, against a gap of 0.26 eV in r²SCAN with spin–orbit coupling. HSE06 was made self-consistent on a thin k-mesh, which can widen a narrow gap by about 0.05 eV.", "Within 0.3 eV of their bottom, the conduction bands have minima at Γ (one valley), at the zone-boundary point k = (0.5, 0.5, 0) (2 valleys, 0.01 eV higher) and at the zone-boundary point k = (0, 0, 1) (one valley, 0.21 eV higher). Here k is in the reciprocal axes of the conventional cell. Valleys with a barrier of under 15 meV between them count as one.", "The undoped crystal's own electrons and holes change the coefficient by 10 μV/K or more up to 10¹⁸ per cm³ at 900 K, and the second set's often at heavier doping and lower temperature too. Those values hang on the gap, and on giving electrons and holes the same relaxation time.", "The undoped values hang on the gap, and the coefficient above all on the assumption that electrons and holes have the same relaxation time. At 600 K they hold only for a perfect crystal, since a real one's defects can outnumber so few carriers. At 300 K the gap is too wide for the sums to give them."]}, "run_times": {"this_property": ["r²SCAN single point, 2 runs (8 atoms): 11 s (144 k-points) and 16 s (36 k-points) on 4 vCPUs (AMD EPYC).", "r²SCAN single point with band energies, 2 runs (8 atoms, 5×5×5 k-mesh): 14 s (bands at 7 k-points) and 23 s (bands at 61 k-points) on 4 vCPUs (AMD EPYC).", "r²SCAN+SOC single point with band energies, 5 runs (8 atoms, 75 k-points): from 16 s (bands at 13 k-points) to 46 s (bands at 83 k-points) on 16 vCPUs (AMD EPYC), summing to 2.3 min.", "r²SCAN+SOC single point with band energies (8 atoms, 75 k-points, bands at 5 k-points): 32 s on 4 vCPUs (AMD EPYC).", "Gaussian-process model of a hybrid's correction to the bands, 3 runs: 1 to 2 s each on 4 vCPUs (AMD EPYC), summing to 5 s.", "HSE06+SOC single point with band energies, 2 runs (8 atoms, 16 k-points, light settings): 4.3 min (bands at 18 k-points) and 4.5 min (bands at 12 k-points) on 16 vCPUs (AMD EPYC).", "BoltzTraP2, band interpolation and Boltzmann transport (8 atoms, 8 bands, 167 irreducible k-points): 10 s on 4 vCPUs (AMD EPYC).", "BoltzTraP2, band interpolation and search for valleys (8 atoms, 8 bands, 167 irreducible k-points): 8 s on 4 vCPUs (AMD EPYC).", "Together these used 3.1 vCPU-hours."]}}